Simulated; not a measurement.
{"formula": "SrZn6Al4", "space_group": "P-6m2", "property": "optical response and colour of a metal", "method": {"name": "r²SCAN", "program": "dft", "known_error": "In our tests on 21 metals, its reflectance near 633 nm missed the measured one by 4 percentage points in the median, but by 19 to 28 in copper, TiN and AuAl₂, and in an earlier test by 38 in VN."}, "notes": ["The spectrum is that of independent particles, without local fields or spin–orbit coupling. The free electrons' damping isn't calculated, but taken as 0.1 eV. The transitions between bands are smeared by 0.1 eV, and their lifetimes, which would smooth peaks and dips, are left out.", "A reflectance is a flat surface's at normal incidence, and the colour is that of its mirror reflection in daylight. They and ε are means over polarisations. The film is free-standing and has that mean ε, and the sunlight is AM1.5G. The sphere is far smaller than the wavelength, and a value for a range is a mean over photon energy.", "The lowest plasmon is taken as the first energy at which ε₁ rises through zero with an ε₂ under 2, or under 5 if that zero is sharp. The strongest peak of energy loss can lie far higher. Over 8 eV ε₁ often grazes zero, so the plasmon can be many eV wide, and another zero could have counted. Its energy hasn't been tested against measurement."], "structure": {"cell": {"a": 7.302, "c": 4.276}, "sites": [["Sr", "1a", 0, 0, 0], ["Zn", "3j", 0.537, 0.463, 0], ["Zn", "3k", 0.2058, 0.7942, 0.5], ["Al", "1c", "1/3", "2/3", 0], ["Al", "3k", 0.7938, 0.2062, 0.5]], "relaxed_in": "r²SCAN", "starting_structure": "a calculated one from the Alexandria database"}, "values": {"unscreened_plasma_energy_of_free_electrons_eV": 5.1, "least_unscreened_plasma_energy_over_polarisations_eV": 4.68, "polarisation_of_plasmon_and_onset": "along c", "lowest_plasmon_eV": 12.72, "interband_onset_eV": null, "reflectance_percent": {"450 nm": 77, "550 nm": 79, "633 nm": 77, "650 nm": 77}, "permittivity_at_633_nm": {"ε1": -27, "ε2": 33}, "interband_ε2": {"0.5 eV": 127, "0.75 eV": 91, "1 eV": 65, "1.25 eV": 86, "1.5 eV": 57, "2 eV": 32, "3 eV": 12, "5 eV": 2.6}, "plasmonic_quality_−ε1/ε2_at_633_nm": 0.82, "colour_CIELAB": {"L*": 91, "a*": -1, "b*": 1, "C*": 1}, "sunlight_absorbed_by_an_opaque_piece_percent": 22, "daylight_through_a_10_nm_film_percent": 12, "width_of_hyperbolic_range_eV": 0.0, "absorption_of_a_small_sphere_in_water_um2_per_um3": {"400 to 700 nm": 7.5, "700 to 1350 nm": 2.0}, "mean_interband_ε2_from_800_to_2500_nm": 81}, "ground_state": {"method": "r²SCAN", "program": "dft", "energy_above_hull_meV_per_atom": 121, "magnetic_order": "none"}, "notes_on_the_results": {"notes": ["The free electrons' plasma energy is 5.10 eV (4.7 across c and 5.8 along c). The plasmon is given for light polarised along c, where the crystal conducts best. That polarisation's ε₁ first rises through zero at 1.09 eV, but with an ε₂ of 56 that is too damped to count as a plasmon. The lowest zero that is sharp, or has little loss, is the plasmon at 12.72 eV.", "For light polarised along c, the ε₂ of the transitions between bands is already over 1 at 0.3 eV, the lowest energy that is looked at, so no onset is given. A clear window, in which it stays under 1 just above the plasmon, is looked for only where the plasmon lies under 5 eV.", "At 633 nm, depending on the polarisation, it reflects 78% across c and 76% along c, a contrast of 2 points.", "The absorption of a small sphere of it in water has no strong, clear peak between 0.5 and 5 eV, but rises to 84 μm² per μm³ by 5 eV. The sphere's plasmon needs ε₁ near −3.5 and a small ε₂.", "From 1.10 eV to 1.21 eV, ε₁ is negative for one polarisation and positive for another. But to count as hyperbolic it has to be larger in size than ε₂ in both, and no such range is 0.05 eV wide. Within that stretch it comes nearest at 1.13 eV, where ε is −5.1 + 70i across c and 4.0 + 62i along c."]}, "run_times": {"this_property": ["r²SCAN single point with independent-particle optics (11 atoms, 360 k-points, 112 bands, k·p interpolation between the k-points): 55 s on 4 vCPUs (AMD EPYC)."]}}